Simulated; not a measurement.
{"formula": "YCuZn", "space_group": "C2/m", "property": "plasma frequency and Fermi velocity", "method": {"name": "r²SCAN", "program": "The DFT code and BoltzTraP2 26.3.1", "known_error": "In our tests on 28 metals, its plasma frequencies missed the measured ones by 13% in the median and were mostly too high, most of all in the magnets Fe and FeSn, at 1.7 and 2.6 times the measured."}, "notes": ["BoltzTraP2 interpolated the bands from 1403 irreducible k-points. The sums over the Fermi surface are at 300 K, without spin–orbit coupling. The plasma frequency is Drude's, unscreened. All electrons are taken to have one mean free path λ, which isn't calculated. Correlations that make electrons heavier are left out."], "values": {"plasma_frequency_eV": 4.17, "rms_fermi_velocity_1e5_m_per_s": 4.63, "resistivity_times_mean_free_path_1e-16_ohm_m2": 14.2, "lowest_plasma_frequency_eV": 3.24, "highest_plasma_frequency_eV": 4.81, "resistivity_times_mean_free_path_along_best_axis_1e-16_ohm_m2": 12.0, "resistivity_times_mean_free_path_along_worst_axis_1e-16_ohm_m2": 21.6}, "structure": {"cell": {"a": 9.69, "b": 4.35, "c": 6.935, "beta": 130.47}, "sites": [["Y", "4i", 0.0487, 0, 0.2981], ["Cu", "4i", 0.3417, 0, 0.2914], ["Zn", "4i", 0.3289, 0, 0.8911]], "relaxed_in": "r²SCAN", "starting_structure": "a calculated one from the Alexandria database"}, "ground_state": {"method": "r²SCAN", "program": "dft", "energy_above_hull_meV_per_atom": 6, "magnetic_order": "none"}, "notes_on_the_results": {"notes": ["The plasma frequency is 4.81 eV along b, 4.32 at 4° from c and 3.24 at 4° from the normal to the bc plane, with a root mean square of 4.17. On their own k-mesh, these sums have 0.58 states per eV and atom at the Fermi level.", "The resistivity times λ is 12.0 × 10⁻¹⁶ Ω m² at 2° from c, 12.2 along b and 21.6 at 2° from the normal to the bc plane, with a harmonic mean of 14.2."]}, "run_times": {"this_property": ["r²SCAN single point with band energies (6 atoms, 384 k-points, bands at 186 k-points): 18 s on 4 vCPUs (AMD EPYC).", "r²SCAN single point with band energies, 4 runs (6 atoms, 384 k-points): from 9 s (bands at 320 k-points) to 15 s (bands at 1,403 k-points) on 16 vCPUs (AMD EPYC), summing to 47 s.", "BoltzTraP2, band interpolation and Boltzmann transport, 3 runs (6 atoms): from 4 s (4 bands, 186 irreducible k-points) to 11 s (5 bands, 1,403 irreducible k-points) on 4 vCPUs (AMD EPYC), summing to 20 s.", "Together these used 15 vCPU-minutes."]}}